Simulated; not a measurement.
{"property": "adsorption energy", "adsorbate": "HCOOH", "adsorbate_name": "formic acid", "adsorbate_formula": "CH2O2", "surface": "bare β-Mo₂N(001)", "series": ["Adsorption of the carboxylic acids, RCOOH, on bare β-Mo₂N(001), changing the group R", "Adsorption of HCOOH on the bare (100) faces of cubic nitrides and carbides, changing the compound"], "definition": "The energy of the slab with one adsorbate, less those of the relaxed clean slab and the free adsorbate, so that a negative one means binding. It has no zero-point, thermal or spin–orbit term.", "method": "Plane-wave PAW DFT, with a dipole correction and Gaussian smearing of 0.2 eV, extrapolated to none. r²SCAN+rVV10 relaxed the slabs at a cutoff of 570 eV with a shifted 2×2 mesh, and their energies are single points with a Γ-centred 3×3 mesh. rev-vdW-DF2 and vdW-DF2 each relaxed the lowest structure and its references again, with no search of its own (so a looser form may be lower in it) and with the slab scaled to its own lattice, at 510 eV (570 for vdW-DF2). The free adsorbate is in a box, at Γ with 0.01 eV of smearing. The DFT code's cutoffs are the middle of a smooth edge, and its single points have its search for lower electronic states. The slab's runs have no spin, though r²SCAN+rVV10 would lower the clean one's free energy at this smearing by 0.04 eV by making it magnetic, which is probably an artefact.", "slab": "The slab was cut from the bulk crystal, with 4 atomic layers. The lowest 2 are held at the bulk's places. The best arrangements from annealing with the learned potential PET-MAD-S were at most 0.01 eV lower in DFT. Its cell has 64 Mo and 32 N, and one adsorbate on one side, which is 0.69 per nm².", "search": "The learned potential PET-MAD with D3 and another learned potential proposed poses from 208 starts and 48 further moves. DFT took a few steps in 10 trials, and went on to relax 4. The search was for the whole molecule, and didn't look for its reactions, whose products may lie much lower. Starts were put in contact, so a barrier may lie between the gas and a structure here.", "known_errors": "Against 5 measured energies of small molecules on RuO₂, IrO₂ and TiN, r²SCAN+rVV10 failed our check. It missed them by 0.47 eV on average (41% of their mean), mostly binding too strongly. The other methods' errors in the energies were 31% in rev-vdW-DF2, 17% in vdW-DF2 and 36% in RPBE. Against the RPA on its own structures, on Cu, Ru, Mo and TiN, r²SCAN+rVV10 bound molecules more strongly by 0.42 eV on average (44%, in 38 cases), and atoms and radicals by 0.45 eV (12%, in 17). rev-vdW-DF2 did so by 21% and 13%. In 70 random cases, two searches that were at least as thorough as this one differed by over 0.05 eV in five (by up to 1.2 eV, or about 50%), and in a sixth only one of them found a minimum with the molecule whole. So a lower structure is missed in a few per cent or more. In 25 cases, 1.3 to 2 times the area moved the energy by 0.02 eV on average (1%), and 0.19 at most. On ten metallic faces two more held layers moved CO's and O's energies by 0.06 eV on average (2%), and by 0.13 at most.", "notes": ["The energies here count from a higher, metastable form."], "adsorption_energy_eV": {"r²SCAN+rVV10": -1.96, "rev-vdW-DF2": -1.72, "vdW-DF2": -1.26}, "agreement": "The 3 functionals agree on the sign. They span 0.70 eV, or 36% of r²SCAN+rVV10's value.", "log10_of_the_desorption_rate_per_s": {"about": "Only an estimate, which takes the binding energy for the barrier. Its prefactor of 1e16 per second is assumed, and could be off by two or three powers of ten. Each 0.1 eV of error in the energy is about another, and r²SCAN+rVV10 mostly binds too strongly, so the true rate is probably higher, and may lie outside the range. A reaction may come first.", "150 °C": {"r²SCAN+rVV10": -7, "range_over_the_functionals": [-7, 1]}, "300 °C": {"r²SCAN+rVV10": -1, "range_over_the_functionals": [-1, 5]}}, "in_r²SCAN+rVV10": {"geometry": {"about": "A bond here is a distance within 0.4 Å of the sum of two covalent radii, or 0.3 Å with H.", "binding": "Its C is bonded to 1 Mo of the surface; 1 of its O is bonded to 2 Mo of the surface; 1 of its O is bonded to 1 Mo of the surface.", "bonds_to_the_surface": {"adsorbate C (which had bonds to 1 H and 2 O) to surface Mo (which had 3 N among its neighbours)": {"ang": [2.26], "bond_index_ICOBI": [0.57]}, "adsorbate O (which had bonds to 1 C) to surface Mo (which had 2 N among its neighbours)": {"ang": [2.19], "bond_index_ICOBI": [0.35]}, "adsorbate O (which had bonds to 1 C) to surface Mo (which had 3 N among its neighbours)": {"ang": [2.19], "bond_index_ICOBI": [0.37]}, "adsorbate O (which had bonds to 1 C and 1 H) to surface Mo (which had 2 N among its neighbours)": {"ang": [2.21], "bond_index_ICOBI": [0.3]}}, "height_of_its_lowest_O_over_the_outermost_Mo_and_N_ang": 1.41, "its_most_changed_bonds_free_and_adsorbed_ang": {"C–O": [[1.197, 1.397], [1.343, 1.472]], "C–H": [[1.098, 1.102]], "O–H": [[0.97, 0.97]]}, "largest_move_in_the_slab_but_for_H_ang": {"N": 0.15}, "shortest_distance_to_its_periodic_images_ang": 9.59}, "parts_of_the_energy_eV": {"straining_the_slab": 0.32, "straining_the_adsorbate": 3.34, "joining_the_two_in_those_shapes": -5.62}, "rVV10's_term_within_the_whole_eV": -0.35, "bader_charges_e": {"net_on_the_adsorbate's_atoms": -1.02, "at_its_closest_bonds_before_and_after": {"adsorbate C (which had bonds to 1 H and 2 O)": [1.7, 0.67], "adsorbate O (which had bonds to 1 C)": [-1.21, -1.17], "surface Mo (which had 3 N among its neighbours)": [0.94, 1.08], "adsorbate O (which had bonds to 1 C and 1 H)": [-1.15, -1.12]}}, "dipole_of_the_free_adsorbate_debye": 1.55, "work_function_clean_and_covered_eV": [3.79, 3.69], "d_band_centre_of_the_clean_site_from_the_fermi_level_eV": {"Mo": -0.35}, "vibrations": {"about": "Harmonic and unscaled. The slab is fixed but for atoms bonded to the adsorbate (unless 6.5 or more times as heavy as their partner), so some modes are partly the slab's. The zero-point change is with all of it fixed. The adsorbed list has only modes with over 12% of their kinetic energy on the adsorbate. Modes against the surface are rough, and those under 100 cm⁻¹ aren't listed.", "free_per_cm": [3706, 3030, 1809, 1400, 1300, 1117, 1044, 693, 631], "adsorbed_per_cm": [3661, 2930, 1295, 1230, 1134, 930, 832, 610, 535, 418, 371, 369, 296, 256, 233, 225, 202, 160, 145, 124], "change_of_zero_point_energy_on_adsorption_eV": 0.02}, "other_relaxed_structures": [{"binding": "Its C is bonded to 1 Mo of the surface; 1 of its O is bonded to 2 Mo of the surface; 1 of its O is bonded to 1 Mo of the surface.", "closest_bonds": ["adsorbate C (which had bonds to 1 H and 2 O) to surface Mo (which had 3 N among its neighbours), 2.26 Å", "adsorbate O (which had bonds to 1 C) to surface Mo (which had 2 N among its neighbours), 2.18 Å"], "energy_from_the_same_zero_eV": -1.9}, {"binding": "2 of its O are each bonded to 1 Mo of the surface; its C is bonded to 1 Mo of the surface.", "closest_bonds": ["adsorbate O (which had bonds to 1 C) to surface Mo (which had 3 N among its neighbours), 2.02 Å", "adsorbate C (which had bonds to 1 H and 2 O) to surface Mo (which had 2 N among its neighbours), 2.23 Å"], "energy_from_the_same_zero_eV": -1.89}, {"binding": "1 of its O is bonded to 2 Mo of the surface; its C is bonded to 1 Mo of the surface; 1 of its O is bonded to 1 Mo of the surface.", "closest_bonds": ["adsorbate O (which had bonds to 1 C) to surface Mo (which had 3 N among its neighbours), 2.09 Å", "adsorbate C (which had bonds to 1 H and 2 O) to surface Mo (which had 2 N among its neighbours), 2.26 Å"], "energy_from_the_same_zero_eV": -1.87}], "structure": {"about": "In Å, from the slab's nearest atom, with z along the outward normal.", "cell_ang": [[12.014, 0.0, 0.0], [0.0, 12.014, 0.0], [0.0, 0.0, 23.0]], "adsorbate": ["O -2.64 -2.35 2.08", "C -1.94 -1.07 1.85", "O -0.59 -1.35 1.61", "H -2.04 -2.94 2.56", "H -2.02 -0.51 2.80"], "nearest_atoms_of_the_slab": ["Mo 0.00 0.00 0.00", "Mo -0.04 -2.83 0.10", "Mo -2.97 -2.91 -0.04", "Mo -2.87 0.03 0.11", "N 1.63 -1.43 0.25", "N -1.48 -4.46 0.35", "N -4.52 -1.42 0.26", "N -1.46 1.63 0.36", "Mo -1.47 -1.43 -1.74", "N 0.04 -2.93 -1.93"]}}, "as_the_other_functionals_relaxed_it": {"rev-vdW-DF2": {"lattice_longer_by_percent": 0.3, "bond_from_its_C_to_Mo_ang": 2.26}, "vdW-DF2": {"lattice_longer_by_percent": 2.9, "bond_from_its_C_to_Mo_ang": 2.31}}, "orbital_levels_from_the_vacuum_eV": {"about": "An empty level within 1.2 eV of the vacuum is left out.", "r²SCAN+rVV10": {"free_adsorbate": {"highest_filled": -7.23}}}, "runs_below": "They are those on the slab with its adsorbate, and any that ran out of memory. The references' had like inputs, and are left out with their warnings. The first steps were stopped after six on purpose, which the DFT code can call a failure.", "run_times": ["relaxations with a learned potential, and not DFT (101 atoms): 18 s on one shared H100.", "search for poses with the learned potential PET-MAD-S 1.6.0 and D3 (101 atoms): 1,159 s on 16 vCPUs (AMD EPYC).", "r²SCAN+rVV10 first steps from several poses in the DFT code, 3 runs (101 atoms): 1,612 to 2,919 s each on 8 vCPUs (Intel Xeon).", "r²SCAN+rVV10 relaxation, 4 runs (101 atoms): 316 to 810 s each on 8 vCPUs (Intel Xeon).", "r²SCAN+rVV10 forces at displaced structures, for vibrations, in the DFT code (101 atoms): 3,359 s on 8 vCPUs (AMD EPYC).", "r²SCAN+rVV10 single point, 4 runs (101 atoms): 227 to 458 s each on 16 vCPUs (AMD EPYC).", "rev-vdW-DF2 relaxation (101 atoms): 404 s on 8 vCPUs (Intel Xeon).", "rev-vdW-DF2 single point (101 atoms): 75 s on 16 vCPUs (AMD EPYC).", "vdW-DF2 relaxation (101 atoms): 272 s on 8 vCPUs (AMD EPYC).", "vdW-DF2 single point (101 atoms): 170 s on 16 vCPUs (Intel Xeon)."]}